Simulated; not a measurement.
{"formula": "RbCu2ThCl8", "space_group": "P-1", "property": "magnetic ground state among collinear orders", "method": {"name": "r²SCAN+U+rVV10 (U = 3 eV on Cu)", "program": "dft", "known_error": "It can choose the wrong order, or give one to a crystal that really has none, and on three antiferromagnets of divalent Cu in our tests, r²SCAN with a U made the strongest coupling 1.3 to 1.9 times the measured one. Its competing phases and elements may have used any of our builds. Put on one zero, their energies agreed within 0.13 meV per atom in nine of ten, but about one magnetic run in fifty ended in another state."}, "notes": ["The moments are spins alone, and a site's is that within a sphere whose radius is about 0.4 of its atom's shortest bond.", "A label such as Cl3 counts that element's sites, in the structure's order.", "The values with spin–orbit coupling rest on a further run, with no atom moved and the spins started along c. All the others leave it out.", "In our tests on five chlorides and bromides, the gap in r²SCAN with a U was up to 1.5 eV too narrow."], "caution": "Some of these results are doubtful; see the notes after them.", "values": {"magnetic_order": "antiferromagnetic", "kind_of_order_is_decided_in_this_method": true, "net_moment_μB_per_formula_unit": 0.0, "site_moments_μB": {"Cu": [0.31, -0.31], "Cl3": [0.11, -0.11]}, "with_spin_orbit": {"sizes_of_spin_moments_μB": {"Cu": 0.31}}, "without_it_on_the_same_k_points": {"sizes_of_spin_moments_μB": {"Cu": 0.31}}, "list_of_orders": [{"order": "the ground state's order (spins opposed in none of the Cu–Cu pairs at 3.11 Å, all at 5.02 Å, none at 6.08 Å and all at 6.59 Å)", "energy_meV_per_magnetic_atom": -1.0}, {"order": "spins opposed in none of the Cu–Cu pairs at 3.11 Å, all at 5.02 Å, all at 6.08 Å and all at 6.59 Å", "energy_meV_per_magnetic_atom": -0.8}, {"order": "spins opposed in none of the Cu–Cu pairs at 3.11 Å, none at 5.02 Å, all at 6.08 Å and all at 6.59 Å", "energy_meV_per_magnetic_atom": -0.5}, {"order": "spins opposed in none of the Cu–Cu pairs at 3.11 Å, all at 5.02 Å, all at 6.08 Å and none at 6.59 Å", "energy_meV_per_magnetic_atom": -0.4}, {"order": "parallel spins", "energy_meV_per_magnetic_atom": 0}, {"order": "spins opposed in all of the Cu–Cu pairs at 3.11 Å, all at 5.02 Å, none at 6.08 Å and all at 6.59 Å", "energy_meV_per_magnetic_atom": 65}]}, "structure": {"cell": {"a": 6.919, "b": 6.506, "c": 8.965, "alpha": 58.95, "beta": 82.85, "gamma": 72.14}, "sites": [["Rb", "1a", 0, 0, 0], ["Cu", "2i", 0.4452, 0.0751, 0.1425], ["Th", "1b", 0, 0, 0.5], ["Cl", "2i", 0.2023, 0.6672, 0.4109], ["Cl", "2i", 0.1611, 0.3198, 0.2055], ["Cl", "2i", 0.3732, 0.279, 0.8515], ["Cl", "2i", 0.3148, 0.8978, 0.7022]], "relaxed_in": "r²SCAN+U+rVV10 (U = 3 eV on Cu)", "starting_structure": "a calculated one from the Alexandria database"}, "ground_state": {"method": "r²SCAN+U+rVV10", "program": "dft", "energy_above_hull_meV_per_atom": 105}, "notes_on_the_results": {"notes": ["By their coarse meshes of k-points, the list's energies can be several meV off.", "The crystal's relaxation moved far from the starting structure.", "The crystal's strongest bonds, judged by their lengths, formed layers before its relaxation, and now form a three-dimensional network.", "Spins are parallel out to 3.11 Å, and opposed in all of the Cu–Cu pairs at 5.02 Å and in none at 6.08 Å. The spins form (012) layers 1.2 to 3.1 Å apart, two up and two down.", "This is the lowest state found from 23 collinear starts. The list's distances and energies, per Cu, are from rougher runs with fewer k-points, on the structure relaxed from parallel spins. With the full k-points, and relaxed only where that promised a gain, this state lies 1.0 meV per Cu below parallel spins. Relaxing this order promised next to no gain, so its structure is the one to which the parallel start relaxed. The list leaves out further states, from −0.4 up. In the list, the state at +65 is a metal.", "The electrons with a U may settle in several states, and this is the lowest that a search found in this cell."]}}